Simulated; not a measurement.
{"film": "amorphous Ga–Zn oxide (Ga:Zn = 1:5)", "defect": "one H in an oxygen vacancy", "method": "Plane-wave PAW DFT in VASP 6.6.1, with the potentials In_d, Ga_d_GW, Zn, O and H, at 450 eV, in a periodic amorphous cell of about 72 metal atoms, made self-consistent at the one k-point (¼, ¼, ¼). Each run begins with a rough one in PBEsol, which in a charged cell gives a BRMIX warning, as it starts from neutral atoms. Every run is a single point at a structure that r²SCAN relaxed in our DFT code, in a cell that a learned potential had quenched. A defect's structure is a minimum from a search about one site. It needn't be the lowest there, nor its charge the stable one. The cell has one defect for about 100 O, and a uniform background cancels any charge. Its O are matched to the perfect film's by the least movement, which also names any vacant site, and a distance from the defect is from the nearest of that site and its H. r²SCAN and LAK are meta-GGAs, and HSE06 is a screened hybrid. A shift is a core electron's binding energy, as XPS sees it, less its element's mean in the perfect cell. An initial-state shift has no hole, and is that of the depth of r²SCAN's 1s level, for the metals too. A shift with the hole comes from the cost in total energy of taking an electron from one atom's O 1s, In 3d, Ga 2p or Zn 2p shell and out of the cell, while the valence electrons relax, without spin, and the atoms and the other core electrons are held. That cost less the 1s level's depth is set against its mean over eight O, or two atoms of that metal, drawn at random from the perfect cell, and the difference is added to the initial-state shift. A defect's cell is aligned with the perfect one on the levels of the half of the atoms that lie furthest from the defect. The atoms described are any hydroxyl's O, the nearest metal to any H on metal and, where electrons are trapped, the nearby metal or pair of metals whose spheres gain most s electrons in r²SCAN. Beside an H, those must also match the metals that hold the electrons in our DFT code. If that leaves no O or no metal, the most changed one is added, which is that within 4 Å whose 1s level the defect moves most, up or down. In, Ga and Zn count as bonded to O within 2.65, 2.35 and 2.5 Å, and to H within 2.45, 2.2 and 2.25, and H to O within 1.3.", "film's_making": "The film is modelled by 7 cubic, periodic and stoichiometric cells of 150 atoms, with no surface and no hydrogen of their own. A learned potential cooled each from a melt, at 30 K/ps from 1,900 to 700 K, at no pressure. Most compositions were cooled more slowly, but those like this one then tend to crystallise. 1 more of this film's cells was dropped for beginning to crystallise. r²SCAN relaxed the cells to zero pressure, though a cube keeps a shear stress of about 1 GPa, and aged them: it put a vacancy (neutral, and +2) or a proton at each O, or a hydride beside each metal atom, relaxed, undid that and relaxed again, and kept any form that was over 0.04 eV lower with no O–O or metal–metal bond. A wider search can still find lower ones. A sputtered or ALD film isn't made so, and its structure may differ.", "known_errors": "An initial-state shift can have the wrong sign beside a defect: in our first 450 or so defects, r²SCAN's hole added 0.4 to 1.0 eV at a hydroxyl, and took 0.3 to 1.0 eV from a metal with trapped electrons, 0.2 ± 0.1 from a hydride's metal and 0.1 ± 0.2 from an O beside a vacancy. Beside a charged defect that was alone, with no free carriers, the shifts would be roughly 0.2 eV higher for each positive charge and lower for each negative one, which can be 100% of them, and that isn't added. The few drawn atoms leave the zero of the shifts with a hole unsure by about 0.04 eV, or 8% of a shift of 0.5 eV. In five defects' cells, a cutoff of 600 eV or four k-points moved r²SCAN's shifts by at most 0.01 eV, or 2% of their mean size. Between gases, such shifts were within about 5% of those of PySCF with all electrons, though each metal had only two or three gases. No larger cell was tried, and no second code has repeated a film.", "lab_check": "Against hydroxyls' measured O 1s shifts in eight crystalline hydroxides and oxyhydroxides, r²SCAN's were 14% (0.16 eV) off on average, mostly too small, which passes our bar of 25%. LAK's and HSE06's were 12% off. In amorphous InGaZnO₄, ZnGa₂O₄ and ZnAl₂O₄, seven separations of O 1s from a metal's line, less the same in that metal's own oxide, were 92% (0.23 eV) off in r²SCAN, which misses that bar, though the sources themselves scatter by 0.1 to 0.3 eV. The shifts of metal–metal bonds in GaSe and InSe had the right sign and were 33% too small, but are too few for a test. No shift at a vacancy or a hydride was checked.", "series": "XPS shifts: single H atoms in oxygen vacancies in amorphous Ga–Zn oxide (Ga:Zn = 1:5)", "cell": {"name": "cell 4, site 96", "atoms_with_no_defect": "Ga12 Zn60 O78", "side_Å": 12.46, "film's_density_g/cm³": 5.27}, "charge": "−1", "hydrogen_is": "H on metal", "metals_about_the_vacant_site_in_the_perfect_film": "Ga2Zn", "atoms_within_4_Å_of_the_defect_or_described_below,_by_their_numbers_in_this_cell,_xyz_in_Å": "the vacant site: -0.81 -1.35 -1.66; H 149: 0.00 0.00 0.00; Ga 9: -2.31 -1.26 -2.16; Zn 54: -1.14 1.27 0.33; Zn 20: 1.63 -0.62 -0.25; Ga 5: -0.11 -0.50 -3.08; Zn 16: -0.66 -3.42 -0.21; O 97: 2.27 0.66 1.17; O 143: 1.40 0.23 -2.23; O 72: -2.05 0.24 1.71; O 73: -3.26 -1.86 -0.64; O 125: -2.50 -2.31 -3.70; O 87: -0.82 2.38 -1.37; O 96: 1.08 -2.70 0.26; O 115: 0.74 -1.75 -4.20; O 78: -3.22 0.32 -2.58; Zn 57: 1.07 2.16 -1.96; O 147: -0.06 2.08 2.33; Zn 26: 1.55 2.44 1.27; Zn 50: -2.62 -1.48 1.17; Zn 47: -0.67 0.41 3.18; Zn 14: -1.01 -2.69 -4.80; Zn 40: 0.65 -2.53 2.24; O 146: -0.78 0.82 -4.35; O 127: -1.19 -2.88 1.54; O 108: -1.70 -4.69 -1.10; Zn 56: -1.91 1.74 -2.94; Ga 2: 1.40 -3.38 -3.65; O 75: 0.83 -0.81 3.43; O 117: -0.19 -4.26 -3.74; Ga 10: 2.49 -0.20 2.75; O 93: 3.58 -1.19 -0.55; O 81: -2.30 2.95 0.91; O 83: 1.98 3.28 -0.53", "about_this_form": ["A wider search in r²SCAN has since found a lower form at this site and charge.", "Its H is bonded as at charge +1, and metals nearby trap the two further electrons. Except in Ga-rich films with no In, such forms nearly always lie over their site's form at +1 in HSE06, even with the Fermi level at the conduction edge."], "atoms": [{"line": "O 1s of atom 72", "is": "the most changed O within 4 Å", "neighbours_(and_how_many_O_each_metal_has)": "Zn at 1.88 Å (4 O), Zn at 1.95 Å (4 O), Zn at 1.99 Å (4 O), Zn at 2.02 Å (4 O)", "from_the_defect_Å": 2.68, "in_the_perfect_film": "Zn at 1.86 Å (3 O), Zn at 1.90 Å (4 O), Zn at 2.05 Å (4 O), Zn at 2.08 Å (4 O)", "moved_from_there_Å": 0.16, "initial-state_shift_in_r²SCAN_eV": -0.67, "of_which_the_change_from_the_perfect_film_eV": -0.48, "shift_with_the_hole_eV": {"r²SCAN": -0.68, "LAK": -0.72, "HSE06": -0.75}}, {"line": "Zn 2p of atom 54", "is": "the nearest metal to an H on metal", "neighbours": "O at 1.95, 2.05, 2.12 and 2.42 Å; H at 1.74 Å; nearest metal Ga at 2.96 Å", "from_the_defect_Å": 1.74, "in_the_perfect_film": "O at 1.86, 1.91 and 2.02 Å; nearest metal Ga at 2.92 Å", "moved_from_there_Å": 0.36, "initial-state_shift_in_r²SCAN_eV": 0.24, "of_which_the_change_from_the_perfect_film_eV": -0.44, "shift_with_the_hole_eV": {"r²SCAN": 0.0, "LAK": 0.02, "HSE06": -0.05}}, {"line": "Ga 2p of atom 5", "is": "a metal with a share of the trapped electrons", "neighbours": "O at 1.88, 1.88 and 1.95 Å; nearest metal Ga at 2.50 Å", "from_the_defect_Å": 1.79, "in_the_perfect_film": "O at 1.84, 1.86, 1.88 and 1.88 Å; nearest metal Zn at 2.95 Å", "moved_from_there_Å": 0.19, "s_electrons_gained_in_r²SCAN": 0.09, "initial-state_shift_in_r²SCAN_eV": 0.12, "of_which_the_change_from_the_perfect_film_eV": -0.07, "shift_with_the_hole_eV": {"r²SCAN": -0.36, "LAK": -0.38, "HSE06": -0.42}}, {"line": "Ga 2p of atom 9", "is": "a metal with a share of the trapped electrons", "neighbours": "O at 1.87, 1.87 and 1.89 Å; nearest metal Ga at 2.50 Å", "from_the_defect_Å": 1.58, "in_the_perfect_film": "O at 1.83, 1.84, 1.84 and 1.86 Å; nearest metal Ga at 3.00 Å", "moved_from_there_Å": 0.34, "s_electrons_gained_in_r²SCAN": 0.07, "initial-state_shift_in_r²SCAN_eV": -0.12, "of_which_the_change_from_the_perfect_film_eV": 0.08, "shift_with_the_hole_eV": {"r²SCAN": -0.54, "LAK": -0.57, "HSE06": -0.58}}], "other_atoms_within_4_Å": {"columns": "the atom (and its neighbours), its distance from the defect in Å, its initial-state shift in r²SCAN, and the change in that from the perfect film, in eV", "rows": ["Zn 20 (4 O and 1 H, was 4 O) 1.76 0.06 0.17", "Zn 16 (3 O, was 4 O) 2.53 0.80 0.88", "O 97 (GaZn2) 2.64 -0.65 -0.29", "O 143 (GaZn3) 2.64 0.24 -0.32", "O 73 (GaZn2) 2.71 -0.07 0.01", "O 125 (GaZn2) 2.82 -0.48 -0.30", "O 87 (Zn4) 2.86 -0.08 -0.46", "O 96 (Zn4) 2.92 0.11 0.14", "O 115 (Ga2Zn) 3.00 0.00 -0.13", "O 78 (Ga2Zn) 3.07 -0.45 -0.28", "Zn 57 (4 O) 3.10 0.00 -0.17", "O 147 (GaZn3, was GaZn2) 3.13 -0.19 0.03", "Zn 26 (4 O) 3.16 -0.17 -0.06", "Zn 50 (4 O) 3.23 -0.43 0.00", "Zn 47 (4 O) 3.28 -0.31 -0.05", "Zn 14 (4 O) 3.42 0.08 -0.06", "Zn 40 (4 O) 3.44 0.14 0.11", "O 146 (GaZn3) 3.46 0.07 -0.17", "O 127 (Zn4) 3.47 -0.32 0.17", "O 108 (GaZn2) 3.50 0.18 0.35", "Zn 56 (4 O) 3.52 -0.23 -0.15", "Ga 2 (4 O) 3.60 0.03 0.00", "O 75 (GaZn3) 3.62 0.31 0.09", "O 117 (Ga2Zn) 3.64 -0.03 -0.04", "Ga 10 (4 O) 3.71 -0.26 0.00", "O 93 (Zn4) 3.81 -0.13 0.01", "O 81 (Ga2Zn2, was Ga2Zn) 3.85 -0.23 -0.14", "O 83 (Zn4) 3.87 0.28 -0.04"]}, "initial-state_shifts_in_r²SCAN_of_the_cell's_77_O": {"mean_change_from_the_perfect_film_of_the_18_within_4_Å_eV": -0.1, "greatest_eV": {"here": 0.89, "at_the_same_sites_in_the_perfect_film": 0.91}, "number_over_+0.8_eV": {"here": 1, "at_the_same_sites_in_the_perfect_film": 1}}, "rough_addition_to_the_shifts_beside_the_defect_if_it_were_alone,_with_no_background_or_free_carriers,_as_a_point_charge_in_the_film's_calculated_static_permittivity_eV": -0.24, "mean_seconds_for_one_hole_on_16_vCPUs,_with_the_last_two_starting_from_r²SCAN's_orbitals": {"the start in PBEsol": 229, "r²SCAN": 296, "LAK": 364, "HSE06": 2134}, "run_times": ["r²SCAN ground state, with core levels and field gradients, in VASP, 2 runs (150 atoms): 443 to 489 s each on 16 vCPUs (AMD EPYC).", "single points with a core hole in r²SCAN, then LAK, then HSE06, in VASP, 4 runs (150 atoms): 2,666 to 3,752 s each on 16 vCPUs (AMD EPYC, Intel Xeon).", "LAK ground state, with core levels and field gradients, in VASP (150 atoms): 585 s on 16 vCPUs (AMD EPYC).", "HSE06 ground state, with core levels and field gradients, in VASP (150 atoms): 3,779 s on 16 vCPUs (AMD EPYC)."]}